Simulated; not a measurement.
{"step": "CNH* → NH* + C*", "face": "Rh(111)", "about": "Part of a network of reactions for the thermal atomic layer deposition of Rh on itself. The slab was cut from the crystal at rev-vdW-DF2's lattice (a = 3.811 Å), and is 6.6 Å thick, with its lowest 50% of atoms held. In rev-vdW-DF2's tests of this slab with Cl, CO and an adatom, a finer k-mesh than the energies' moved an energy of adsorption by up to 0.01 eV (0.6%), a wider cell (where the site was the same) by 0.04 eV (2.1%), and more held layers by 0.06 eV (3.0%), where the percentages are of those energies' mean size. The clean slab has no moment in rev-vdW-DF2, but r²SCAN+rVV10 has a magnetic state that is 3 meV an atom lower, which isn't used.", "method": "Plane-wave PAW DFT in our DFT code. rev-vdW-DF2 made the structures and vibrations, from starts that learned potentials proposed, and r²SCAN+rVV10, optB88-vdW and RPBE are single points on those structures. optB88-vdW is close kin to rev-vdW-DF2, so their agreement shows little, and RPBE has no dispersion, so it binds large fragments too weakly. A star marks what is adsorbed. Each fragment is alone in its cell on a clean face, where a film that grows is crowded and rough. Energies are electronic, with no zero-point energy unless they say so. The slab is Rh64, with its lowest 32 atoms held, in a cell of 1.01 nm² by 22.5 Å, with a dipole correction. Its k-mesh is 2×2 shifted for structures and 3×3 shifted for energies, which are extrapolated from a Gaussian smearing of 0.2 eV. Each energy had a search for lower electronic states. rev-vdW-DF2's also tested for a magnet, and the other methods have spin only where it found one. Wavenumbers are with the slab held still, so by the reduced mass the stretch of a bond to one of its atoms is too low, by up to about half where that atom is much the lighter. Reactants and products are each at their lowest found, and apart, from runs that aren't among those timed here. Atoms count as bonded within 1.22 times the sum of their covalent radii plus 0.1 Å, and hollows of different stacking aren't told apart.", "search": "The learned potential PET-MAD began 18 scans and 40 guesses with the bonds half made, and refined the lowest, which it also tried at 24 other places. Another learned potential climbed from 32 copies of the lowest tops. DFT tried 2 of the lowest paths, and a lower one may exist. Moves between sites and conformers are taken to be faster than the step. One calculator jumped between all these structures, which is the likely cause of any warning on its trajectory's energy.", "known_errors": ["Against 15 barriers of small molecules on Ru, Rh, Ir and NiAl, derived from measurements (three are those of functionals that match molecular beams, one of them RPBE), the mean absolute error was 0.41 eV (46% of the mean size) in rev-vdW-DF2, 0.50 (55%) in r²SCAN+rVV10, 0.35 (39%) in optB88-vdW and 0.16 (18%) in RPBE. On average rev-vdW-DF2 put the 7 from the gas 0.56 eV (77%) too low, the 5 splittings on the surface 0.29 eV (31%) too low and the 3 recombinations 0.28 eV (22%) too high. In rev-vdW-DF2, 29 differences between them of over 0.2 eV (0.87 on average) were 58% off, and 86% had the right sign. So rev-vdW-DF2 missed our pass mark (0.2 eV and 25%, with differences under 50% off and 85% right in sign). RPBE met it. Trends between faces are barely tested. No measured case had a halogen, a precursor or a large ligand, or was on Mo or a silicide.", "A random 162 steps were searched again on PET-MAD alone, about three times as hard and from another seed. In rev-vdW-DF2 its top was over 0.1 eV lower (about 14% of a typical barrier) in 24, and that much higher in 11. Only 10 of the lower ones were converged saddles that lead to the products, and those were at most 0.5 eV lower.", "As a test of the program alone, VASP made r²SCAN+rVV10 single points on the same structures for 1099 steps of smaller fragments without spin. Its barriers differed from our DFT code's by a mean 0.004 eV (0.6% of their mean size), and by at most 0.03."], "outcome": "The top is a saddle that was converged on DFT's forces, with a negative curvature along its mode. DFT relaxations from its two sides gave the structures before and after it. Those could stop at 0.05 eV/Å, so either may be a shelf and no true minimum.", "top_above_the_reactants_eV": {"rev-vdW-DF2": 1.43, "r²SCAN+rVV10": 1.35, "optB88-vdW": 1.55, "RPBE": 1.73, "range": "0.38 eV, 25% of their mean size (0.20 eV without RPBE)"}, "reaction_energy_eV": {"rev-vdW-DF2": -0.34, "r²SCAN+rVV10": -0.54, "optB88-vdW": -0.26, "RPBE": -0.06, "range": "0.48 eV, 160% of their mean size (0.28 eV without RPBE)", "signs": "agree"}, "rates": {"about": "By transition-state theory, at kT/h over the highest in free energy of the top and the two sides, with no tunnelling, diffusion or count of equivalent paths. Where two fragments meet, a constant is per site, and is to be multiplied by both coverages. The adsorbate's atoms vibrate harmonically on a rigid slab, with imaginary modes and those under 50 cm⁻¹ raised to that, which understates the entropy of what is loosely bound.", "°C": [200, 300, 400], "forward": {"rev-vdW-DF2_zero_point_change_to_the_top_eV": -0.01, "rev-vdW-DF2_prefactor_over_the_top_at_300_°C_per_s": "5.5e+11", "log10_rate_constant_per_s": {"rev-vdW-DF2": [-3.4, -0.8, 1.1], "r²SCAN+rVV10": [-2.5, 0.0, 1.7], "optB88-vdW": [-4.6, -1.8, 0.2], "RPBE": [-6.5, -3.4, -1.1], "range": [4.0, 3.4, 2.8], "range_without_RPBE": [2.1, 1.8, 1.5]}}, "backward": {"rev-vdW-DF2_zero_point_change_to_the_top_eV": -0.04, "rev-vdW-DF2_prefactor_over_the_top_at_300_°C_per_s": "1.3e+13", "log10_rate_constant_per_s": {"rev-vdW-DF2": [-5.3, -2.1, 0.2], "r²SCAN+rVV10": [-6.6, -3.1, -0.6], "optB88-vdW": [-5.7, -2.4, 0.0], "RPBE": [-5.6, -2.2, 0.1], "range": [1.3, 1.0, 0.8], "range_without_RPBE": [1.3, 1.0, 0.8]}}}, "in_rev-vdW-DF2": {"apart": {"CNH*": "C to 3 Rh", "C*": "C to 3 Rh", "NH*": "N to 3 Rh"}, "along_the_path": {"before": {"eV_against_the_top_on_the_structures_mesh": -1.36, "parting_C1–N2_Å": 1.28, "bonded": "C to 3 Rh; N to 1 Rh"}, "top": {"eV_against_the_top_on_the_structures_mesh": 0.0, "parting_C1–N2_Å": 1.82, "bonded": "C to 3 Rh; N to 3 Rh"}, "after": {"eV_against_the_top_on_the_structures_mesh": -0.29, "parting_C1–N2_Å": 2.29, "bonded": "C to 3 Rh; N to 3 Rh"}}, "at_the_top": {"bonds_to_the_slab_Å": {"C1–Rh(s)": [1.87, 1.95, 1.95], "N2–Rh(s)": [1.99, 2.11, 2.12]}, "own_bonds_Å": {"C1–N2": 1.82, "N2–H3": 1.03}, "bader_charge_e": -0.71, "bader_charges_e": {"C1": -0.28, "N2": -0.84, "H3": 0.42}, "work_function_eV": {"clean": 5.43, "with_it": 5.11}, "d_band_centre_of_the_bonded_atoms_when_clean_eV": -1.77, "largest_move_of_a_slab_atom_Å": 0.16, "wavenumbers_cm-1": "354i 275 384 444 480 513 674 870 3379", "structure_Å": "C1 0.00 0.00 1.09; N2 -0.01 -1.80 1.38; H3 -0.02 -1.86 2.41; Rh(s) 0.00 1.56 0.06; Rh(s) 1.44 -0.91 0.13; Rh(s) -1.44 -0.89 0.13; Rh(s) 0.00 -3.29 0.07"}}, "run_times": ["a search for a fragment's poses with the learned potential PET-MAD (67 atoms): 132 s on 16 vCPUs (AMD EPYC).", "a search for a step's saddles with the learned potential PET-MAD (67 atoms): 668 s on 16 vCPUs (AMD EPYC).", "rev-vdW-DF2 search for a saddle and its ends in our DFT code, with the learned potential PET-MAD choosing the steps (67 atoms): 648 s on 16 vCPUs (AMD EPYC).", "rev-vdW-DF2 relaxation of a slab in our DFT code (64 atoms): 27 s on 16 vCPUs (AMD EPYC).", "rev-vdW-DF2 single point on a slab in our DFT code, with a search for lower electronic states, 3 runs (64 to 67 atoms): 21 to 317 s each on 16 vCPUs (AMD EPYC).", "r²SCAN+rVV10 single point on a slab in our DFT code, with a search for lower electronic states, 2 runs (64 to 67 atoms): 103 to 149 s each on 16 vCPUs (AMD EPYC).", "optB88-vdW single point on a slab in our DFT code, with a search for lower electronic states, 2 runs (64 to 67 atoms): 43 to 76 s each on 16 vCPUs (AMD EPYC).", "RPBE single point on a slab in our DFT code, with a search for lower electronic states, 2 runs (64 to 67 atoms): 26 to 34 s each on 16 vCPUs (AMD EPYC).", "searches for saddles and their ends with a learned potential, and not DFT (67 atoms): 18 s on one shared H100.", "rev-vdW-DF2 force constants of an adsorbate by finite differences in our DFT code (67 atoms): 264 s on 16 vCPUs (AMD EPYC)."]}